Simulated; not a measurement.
{"formula": "Sr4GeP4", "space_group": "P-43n", "property": "electronic permittivity and Born charges", "method": {"name": "HSE06 perturbation theory, with the ions held, on the structure from r²SCAN+rVV10", "program": "dft", "known_error": "In our tests of HSE06 on 19 crystals without moments, the electronic permittivity was typically 2% from the measured one, and at worst 35% too low."}, "notes": ["The indices and the reflectance, at normal incidence, hold well below the gap and above the vibrations, and the polarisability is by Clausius and Mossotti's relation.", "Tensors have x along a and y in the plane of a and b, and a Born tensor is that of the atom at its site's listed position, with a row for each direction of the field. An element's sites are numbered in the structure's order.", "The structure's stability wasn't tested in HSE06.", "The remaining notes are on the crystal's structure and ground state.", "The gap in r²SCAN+rVV10 is typically 20 to 30% too narrow, by our tests."], "caution": "Some of these results are doubtful; see the notes after them.", "structure": {"cell": {"a": 12.484}, "sites": [["Sr", "8e", 0.145, 0.145, 0.145], ["Sr", "24i", 0.096, 0.3553, 0.8674], ["Ge", "2a", 0, 0, 0], ["Ge", "6c", 0.25, 0.5, 0], ["P", "8e", 0.3915, 0.3915, 0.3915], ["P", "24i", 0.1067, 0.3524, 0.6173]], "relaxed_in": "r²SCAN+rVV10", "starting_structure": "a calculated one from the Materials Project"}, "values": {"electronic_permittivity": 7.18, "refractive_index": 2.68, "principal_refractive_indices": [2.68, 2.68, 2.68], "birefringence": 0.0, "reflectance_below_the_gap": 0.208, "electronic_polarisability_Å3_per_formula_unit": 39.1, "electronic_permittivity_tensor": [[7.18, 0, 0], [0, 7.18, 0], [0, 0, 7.18]], "born_charges_e": [{"site": "Sr1", "mean": 2.41, "tensor": [[2.41, 0.43, 0.04], [0.04, 2.41, 0.43], [0.43, 0.04, 2.41]]}, {"site": "Sr2", "mean": 2.4, "tensor": [[2.39, 0.4, 0.45], [-0.01, 2.43, 0.39], [0.09, 0.1, 2.36]]}, {"site": "Ge1", "mean": 2.09}, {"site": "Ge2", "mean": 2.17, "tensor": [[2.01, 0, 0], [0, 2.25, 0.08], [0, -0.08, 2.25]]}, {"site": "P1", "mean": -2.89, "tensor": [[-2.89, -0.28, -0.34], [-0.34, -2.89, -0.28], [-0.28, -0.34, -2.89]]}, {"site": "P2", "mean": -2.95, "tensor": [[-2.99, -0.42, -0.38], [-0.37, -2.94, -0.28], [-0.49, -0.32, -2.92]]}]}, "ground_state": {"method": "r²SCAN+rVV10", "program": "dft", "energy_above_hull_meV_per_atom": 0, "magnetic_order": "none"}, "notes_on_the_results": {"notes": ["Those differ slightly, which adds to the error of any difference between the runs, and can by itself fail a check.", "The field's k-mesh was a little too coarse. So HSE06's response is corrected by two thirds of the change that r²SCAN shows from that mesh to a converged one, since HSE06's electronic permittivity changed by about that share in our tests. Uncorrected, the mean electronic permittivity is 6.96.", "Where the gap without exact exchange is narrow or closed, as it is here, HSE06's electronic permittivity can be far off."]}, "run_times": {"this_property": ["HSE06 single point (72 atoms, 4 k-points): 92 s on 16 vCPUs (Intel Xeon).", "HSE06 DFPT permittivity and Born charges with their ground state (72 atoms, 4 k-points): 66 min on 32 vCPUs (Intel Xeon).", "r²SCAN DFPT permittivity and Born charges with their ground state (72 atoms, 4 k-points): 7.1 min on 16 vCPUs (Intel Xeon).", "r²SCAN DFPT permittivity and Born charges with their ground state (72 atoms, 3×3×3 k-mesh, further k-points of its own for the field's response): 8 s on one H100 GPU.", "Together these used 37 vCPU-hours and 8 s of an H100."]}}